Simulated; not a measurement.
{"formula": "ReP3", "space_group": "Pnma", "property": "band gap", "method": {"name": "HSE06, without phonons or spin–orbit coupling, but for the values that name the coupling", "program": "dft"}, "notes": ["The change that spin–orbit coupling makes to the gap is from HSE06 made self-consistent with it.", "In our tests on 16 gaps under 4 eV, HSE06 with the coupling was 0.2 eV narrower than measured on average, and it can be 1 eV narrower in an ionic crystal.", "The remaining notes are on the crystal's structure and ground state.", "The ground state's two gaps alone don't show whether spin–orbit coupling has inverted the bands."], "structure": {"cell": {"a": 15.386, "b": 3.147, "c": 5.13}, "sites": [["Re", "4c", 0.1502, 0.25, 0.1505], ["P", "4c", 0.0129, 0.25, 0.3536], ["P", "4c", 0.2934, 0.25, 0.9789], ["P", "4c", 0.3821, 0.25, 0.323]], "relaxed_in": "r²SCAN", "starting_structure": "a calculated one from the Materials Project"}, "values": {"band_gap_eV": 0.55, "gap_type": "direct", "valence_top_at": "Γ", "conduction_bottom_at": "Γ", "least_direct_gap_eV": 0.55, "band_gap_with_spin_orbit_eV": 0.38, "least_direct_gap_with_spin_orbit_eV": 0.38}, "ground_state": {"method": "r²SCAN", "program": "dft", "energy_above_hull_meV_per_atom": 13, "band_gap_eV": 0.24, "band_gap_with_spin_orbit_eV": 0.11, "magnetic_order": "none"}, "notes_on_the_results": {"on_the_method": {"known_error": "In our tests on 27 semiconductors to which it gave under 1 eV, HSE06 missed the measured gap by 0.2 eV on average."}}, "run_times": {"this_property": ["HSE06 single point with band energies, 6 runs (16 atoms): from 15 s (30 k-points, bands at 4 k-points) to 46 s (30 k-points, bands at 5 k-points) on 16 vCPUs, summing to 2.8 min.", "HSE06+SOC single point (16 atoms, 50 k-points): 1.9 min on 16 vCPUs (AMD EPYC).", "HSE06+SOC single point with band energies (16 atoms, 50 k-points, bands at 5 k-points): 2.5 min on 32 vCPUs (Intel Xeon).", "Together these used 2.6 vCPU-hours."]}}